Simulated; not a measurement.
{"formula": "HfTi2InN", "space_group": "P4/mmm", "property": "Bader charges", "method": {"name": "r²SCAN, with Bader's analysis of the density", "program": "our DFT code", "known_error": "In our tests on over 100 crystals, our DFT code's and VASP's mean charges of an element differed by 0.01 e in the median, and by about 0.3 e at most, in perchlorates, where our DFT code's match a calculation with all the electrons."}, "notes": ["A Bader charge is not an oxidation state: in a salt it's usually smaller, and in an alloy it also counts how the atoms share the space.", "Our own script averages the atoms' charges, and gives any maximum of the density on a bond between two like atoms of a non-metal or metalloid to those atoms.", "Electrons between the atoms, as in an electride, count as an atom's unless the density has a maximum there.", "The values leave out spin–orbit coupling."], "caution": "The crystal's structure or ground state is in some doubt; see the notes after the results.", "structure": {"cell": {"a": 4.171, "c": 4.517}, "sites": [["Hf", "1a", 0, 0, 0], ["Ti", "2e", 0, 0.5, 0.5], ["In", "1c", 0.5, 0.5, 0], ["N", "1b", 0, 0, 0.5]], "relaxed_in": "r²SCAN", "starting_structure": "a calculated one from the Alexandria database"}, "values": {"mean_charges_e": {"Hf": 1.28, "Ti": 1.13, "In": -1.47, "N": -2.06}, "mean_basin_volumes_Å3": {"Hf": 15.4, "Ti": 12.1, "In": 26.9, "N": 12.1}}, "ground_state": {"method": "r²SCAN", "program": "our DFT code", "energy_above_hull_meV_per_atom": 51, "magnetic_order": "antiferromagnetic"}, "notes_on_the_results": {"notes": ["The remaining notes are on the crystal's structure and ground state.", "DFT often gives a metal weak moments that the real one lacks, so this one's may not be real."]}, "run_times": {"this_property": ["Our DFT code, r²SCAN single point with Bader charges (10 atoms, 576 k-points, spin-polarised): 53 s on 16 vCPUs (AMD EPYC)."]}}